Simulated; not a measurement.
{"formula": "Sr2Pt2Au", "space_group": "Immm", "property": "Bader charges", "method": {"name": "r²SCAN, with Bader's analysis of the density", "program": "our DFT code", "known_error": "In our tests on over 100 crystals, our DFT code's and VASP's mean charges of an element differed by 0.01 e in the median, and by about 0.3 e at most, in perchlorates, where our DFT code's match a calculation with all the electrons."}, "notes": ["A Bader charge is not an oxidation state: in a salt it's usually smaller, and in an alloy it also counts how the atoms share the space.", "Our own script averages the atoms' charges, and gives any maximum of the density on a bond between two like atoms of a non-metal or metalloid to those atoms.", "Electrons between the atoms, as in an electride, count as an atom's unless the density has a maximum there.", "The values leave out spin–orbit coupling."], "structure": {"cell": {"a": 4.663, "b": 5.693, "c": 8.964}, "sites": [["Sr", "4i", 0, 0, 0.3022], ["Pt", "4g", 0, 0.2646, 0], ["Au", "2b", 0, 0.5, 0.5]], "relaxed_in": "r²SCAN", "starting_structure": "a calculated one from the Alexandria database"}, "values": {"mean_charges_e": {"Sr": 1.38, "Pt": -1.04, "Au": -0.69}, "mean_basin_volumes_Å3": {"Sr": 18.6, "Pt": 27.2, "Au": 27.4}}, "ground_state": {"method": "r²SCAN", "program": "our DFT code", "energy_above_hull_meV_per_atom": 18, "magnetic_order": "none"}, "run_times": {"this_property": ["Our DFT code, r²SCAN single point with Bader charges (5 atoms, 784 k-points): 17 s on 4 vCPUs (AMD EPYC)."]}}